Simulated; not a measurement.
{"fragment": "HF", "formula": "HF", "face": "NiAl(110)", "about": "Part of a network of reactions for the thermal atomic layer deposition of NiAl on itself. The slab was cut from the crystal at rev-vdW-DF2's lattice (a = 2.881 Å), and is 6.2 Å thick, with its lowest 50% of atoms held and Al and Ni outermost. In rev-vdW-DF2 it had the lowest surface energy of 8 endings of 5 low-index faces that aren't polar, each in its smallest cell, at chemical potentials midway between those of the film's equilibria with its two neighbouring solids. In rev-vdW-DF2's tests of this slab with Cl, CO and an adatom, a finer k-mesh than the energies' moved an energy of adsorption by up to 0.02 eV (1.2%), a wider cell (where the site was the same) by 0.01 eV (1.1%), and more held layers by 0.04 eV (2.9%), where the percentages are of those energies' mean size.", "method": "Plane-wave PAW DFT. rev-vdW-DF2 made the structures and vibrations, from starts that learned potentials proposed, and r²SCAN+rVV10, optB88-vdW and RPBE are single points on those structures. optB88-vdW is close kin to rev-vdW-DF2, so their agreement shows little, and RPBE has no dispersion, so it binds large fragments too weakly. A star marks what is adsorbed. Each fragment is alone in its cell on a clean face, where a film that grows is crowded and rough. Energies are electronic, with no zero-point energy unless they say so. The slab is Al32Ni32, with its lowest 32 atoms held, in a cell of 0.94 nm² by 22.5 Å, with a dipole correction. Its k-mesh is 2×2 shifted for structures and 3×3 for energies, which are extrapolated from a Gaussian smearing of 0.2 eV. Each energy had a search for lower electronic states. rev-vdW-DF2's also tested for a magnet, and the other methods have spin only where it found one. Free molecules and solids were relaxed in rev-vdW-DF2 too, in cells and meshes of their own, and each method has one cutoff for them and the slab. Atoms count as bonded within 1.22 times the sum of their covalent radii plus 0.1 Å, and hollows of different stacking aren't told apart. Wavenumbers are with the slab held still, so by the reduced mass the stretch of a bond to one of its atoms is too low, by up to about half where that atom is much the lighter.", "search": "The learned potential PET-MAD relaxed 32 starts, which were made by docking it at random sites. It then tried 16 changes to the lowest. Another learned potential relaxed 48 more starts. DFT relaxed 5 of the proposed structures.", "known_errors": ["Against 9 binding energies of H, O and small molecules on Ru, Rh and Ir, derived from measurements, the mean absolute error was 0.33 eV (29% of the mean size) in rev-vdW-DF2, 0.49 (43%) in r²SCAN+rVV10, 0.33 (29%) in optB88-vdW and 0.29 (25%) in RPBE. In rev-vdW-DF2, all of them were too strong. RPBE's error is mostly that of NH₃ and two alkanes, which it binds too weakly or not at all. In rev-vdW-DF2, 7 differences between them of over 0.2 eV (0.61 on average) were 25% off, and 100% had the right sign. So rev-vdW-DF2 missed our pass mark (0.2 eV and 25%, with differences under 50% off and 85% right in sign). Trends between faces are barely tested. No measured case had a halogen, a precursor or a large ligand, or was on Mo or a compound.", "A random 75 early fragments were searched again, about three times as hard and from another seed. In rev-vdW-DF2 that found a state over 0.1 eV lower (3% of a mean formation energy) in 6 of them, by at most 0.8 eV. The larger ones among them had had about 50 to 65 starts on PET-MAD, where later ones have 112."], "first_starts_that_became_something_else_on_PET-MAD": {"F* + H*": 5}, "adsorption_energy_eV": {"reaction": "HF(g) → HF*", "rev-vdW-DF2": -0.23, "r²SCAN+rVV10": -0.27, "optB88-vdW": -0.24, "RPBE": -0.01, "range": "0.26 eV, 139% of their mean size (0.04 eV without RPBE)", "signs": "too near zero to tell"}, "desorption": {"about": "Whole, by detailed balance with an ideal gas, assuming that every collision sticks with no barrier, on 15 sites a nm². It may react sooner. The adsorbate's atoms vibrate harmonically on a rigid slab, with imaginary modes and those under 50 cm⁻¹ raised to that, which understates the entropy of what is loosely bound.", "°C": [200, 300, 400], "rev-vdW-DF2_zero_point_change_on_adsorbing_eV": 0.02, "free_energy_of_adsorption_at_10_Pa_eV": {"rev-vdW-DF2": [0.7, 0.89, 1.07], "r²SCAN+rVV10": [0.66, 0.85, 1.03], "optB88-vdW": [0.69, 0.88, 1.06]}, "log10_rate_constant_per_s": {"rev-vdW-DF2": [11.7, 12.0, 12.2], "r²SCAN+rVV10": [11.3, 11.7, 11.9], "optB88-vdW": [11.6, 11.9, 12.1], "range": [0.4, 0.3, 0.3]}, "unbound_at_this_structure_or_too_weakly_bound_for_a_rate_in": ["RPBE"]}, "in_rev-vdW-DF2": {"bonded": "F to 1 Al", "bonds_to_the_slab_Å": {"F1–Al(s)": [2.41]}, "own_bonds_Å": {"F1–H2": 0.96}, "bader_charge_e": -0.13, "bader_charges_e": {"F1": -0.78, "H2": 0.65}, "work_function_eV": {"clean": 4.89, "with_it": 4.97}, "largest_move_of_a_slab_atom_Å": 0.06, "wavenumbers_cm-1": "53 60 88 241 549 3321", "poses_and_their_eV_above_it_on_the_structures_mesh": [["F to 1 Al", 0.0], ["no bond to the slab", 0.0]], "structure_Å": "F1 0.00 0.00 2.38; H2 0.72 -0.51 2.01; Al(s) -0.53 0.38 0.06"}, "run_times": ["a search for a fragment's poses with the learned potential PET-MAD (66 atoms): 156 s on 16 vCPUs (AMD EPYC).", "relaxations with a learned potential, and not DFT (66 atoms): 12 s on one shared H100.", "rev-vdW-DF2 relaxation of a slab, 6 runs (64 to 66 atoms): 23 to 133 s each on 16 vCPUs (AMD EPYC).", "rev-vdW-DF2 single point on a slab, with a search for lower electronic states, 4 runs (64 to 66 atoms): 11 to 250 s each on 16 vCPUs (AMD EPYC).", "r²SCAN+rVV10 single point on a slab, with a search for lower electronic states, 2 runs (64 to 66 atoms): 71 to 105 s each on 16 vCPUs (AMD EPYC).", "optB88-vdW single point on a slab, with a search for lower electronic states, 2 runs (64 to 66 atoms): 18 to 39 s each on 16 vCPUs (AMD EPYC).", "RPBE single point on a slab, with a search for lower electronic states, 2 runs (64 to 66 atoms): 17 to 31 s each on 16 vCPUs (AMD EPYC).", "rev-vdW-DF2 force constants of an adsorbate by finite differences in the DFT code (66 atoms): 133 s on 16 vCPUs (AMD EPYC)."]}